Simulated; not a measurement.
{"formula": "WCr", "space_group": "Pm-3m", "property": "a calculation that gave no result", "of": {"calculation": "the spins' linear response", "settings": {"transition": "Curie", "functional": "r2SCAN"}}, "method": {"name": "the spins' linear response, for the crystal as relaxed in r²SCAN", "program": "dft"}, "notes": ["The remaining notes are on the crystal's structure and ground state.", "r²SCAN puts the magnetic metals Cr, Fe and Co too low in energy beside many of their compounds, so one that has been made can seem unstable, most of all where that element is among its competing phases."], "caution": "The crystal's structure or ground state is in some doubt; see the notes after the results.", "structure": {"cell": {"a": 3.011}, "sites": [["W", "1a", 0, 0, 0], ["Cr", "1b", 0.5, 0.5, 0.5]], "relaxed_in": "r²SCAN", "starting_structure": "a calculated one from the Alexandria database"}, "ground_state": {"method": "r²SCAN", "program": "dft", "energy_above_hull_meV_per_atom": 144, "magnetic_order": "ferromagnetic", "kind_of_order_is_decided_in_this_method": false}, "notes_on_the_results": {"notes": ["The calculation in r²SCAN gave no ordering temperature. On the response's finer mesh some of its spins lose over half of their moment, which makes it another magnetic state, so there are no values.", "The remaining notes are on the crystal's structure and ground state.", "The magnetic order is undecided, since the lowest states are too close to rank with confidence. DFT often gives a metal weak moments that the real one lacks, so this one's may not be real."]}, "run_times": {"this_calculation": ["r²SCAN single point (2 atoms, 500 k-points, spin-polarised, light settings): 4 s on 4 vCPUs (AMD EPYC).", "r²SCAN single point with exchange couplings (2 atoms, 8,788 k-points, spin-polarised): 11 min on 4 vCPUs (AMD EPYC).", "Together these used 45 vCPU-minutes."]}}